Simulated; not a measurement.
{"formula": "RuS2", "space_group": "Pa-3", "property": "the gap and the moments in a hybrid functional", "method": {"name": "a hybrid functional, starting from the crystal as relaxed in r²SCAN", "program": "dft", "settings": {"hybrid": "r2SCANh"}, "run_in": "r²SCANh", "as_run": ["The DFT code calculated the crystal as relaxed in r²SCAN, with no atom moved, in r²SCANh, which has 10% exact exchange at every range, with the rest of exchange and correlation from r²SCAN."], "in_general": "Bands and any moments are made self-consistent in the hybrid from the ground state's magnetic order, with atoms held and without spin–orbit coupling. The less a crystal screens, the more exact exchange it needs. In our tests against 125 nonmagnetic solids' measured gaps, HSE06 was mostly nearer where PBE0 gave under 5 eV, which averaged 0.5 too wide. PBE0 was nearer above. Beyond 6.5 eV both fell short. The DFT code gives the levels and the moments, and our own scripts find the band edges among them."}, "notes": ["The DFT code calculated the crystal as relaxed in r²SCAN, with no atom moved, in r²SCANh, which has 10% exact exchange at every range, with the rest of exchange and correlation from r²SCAN."], "values": {"band_gap_by_r²SCANh_in_eV": 1.53}, "structure": {"cell": {"a": 5.632}, "sites": [["Ru", "4a", 0, 0, 0], ["S", "8c", 0.3878, 0.3878, 0.3878]], "relaxed_in": "r²SCAN", "starting_structure": "a measured one from the Crystallography Open Database"}, "notes_on_the_results": {"notes": ["Band gap (r²SCANh): 1.53 eV, indirect, from a point near k = (0.45, 0, 0) to Γ. The least direct gap is 1.90 eV, at Γ. r²SCAN's own gap is 0.87 eV, and its least direct gap is 1.14 eV. Here k is in the reciprocal axes of the conventional cell."]}, "run_times": {"this_calculation": ["r²SCANh single point (12 atoms, 5×5×5 k-mesh): 12 s on 16 vCPUs (AMD EPYC).", "r²SCANh single point with band energies (12 atoms, 5×5×5 k-mesh, bands at 5 k-points): 2.5 min on 16 vCPUs (Intel Xeon).", "Together these used 43 vCPU-minutes."]}}